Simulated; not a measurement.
{"formula": "Cs3Ac2PaTe6", "space_group": "C2/m", "property": "Bader charges", "method": {"name": "r²SCAN+rVV10, with Bader's analysis of the density", "program": "our DFT code", "known_error": "In our tests on over 100 crystals, our DFT code's and VASP's mean charges of an element differed by 0.01 e in the median, and by about 0.3 e at most, in perchlorates, where our DFT code's match a calculation with all the electrons."}, "notes": ["A Bader charge is not an oxidation state: in a salt it's usually smaller, and in an alloy it also counts how the atoms share the space.", "Our own script averages the atoms' charges, and gives any maximum of the density on a bond between two like atoms of a non-metal or metalloid to those atoms.", "Electrons between the atoms, as in an electride, count as an atom's unless the density has a maximum there.", "The values leave out spin–orbit coupling.", "The remaining notes are on the crystal's structure and ground state.", "Few compounds of Pa have been made, so a missing competing phase is likelier than usual.", "A partly filled 5f shell has several states in r²SCAN, and a calculation can end in one that is up to 0.1 eV per atom above the lowest, with another gap and another ranking of the magnetic orders. In our tests, r²SCAN's volumes for metals with moments on uranium, plutonium or americium ran from 6% too small to 15% too large.", "The ground state's moments on protactinium are the spins alone, without the orbital moments that spin–orbit coupling brings. The real moments on protactinium, and their order, may be quite different, and in many such metals they vanish.", "DFT can miss strong correlation in the 5f bands of protactinium, so the real states at the Fermi level may be quite different.", "r²SCAN+rVV10 can give a metal moments that are too large, or that the real one lacks, and can choose the wrong order."], "values": {"mean_charges_e": {"Cs": 0.75, "Ac": 1.89, "Pa": 1.85, "Te": -1.32}, "mean_basin_volumes_Å3": {"Cs": 41.5, "Ac": 28.2, "Pa": 25.4, "Te": 53.2}}, "structure": {"cell": {"a": 8.274, "b": 14.317, "c": 9.303, "beta": 107.23}, "sites": [["Cs", "2a", 0, 0, 0], ["Cs", "4g", 0, 0.329, 0], ["Ac", "4h", 0, 0.1658, 0.5], ["Pa", "2d", 0, 0.5, 0.5], ["Te", "4i", 0.2491, 0, 0.704], ["Te", "8j", 0.2271, 0.3399, 0.7017]], "relaxed_in": "r²SCAN+rVV10", "starting_structure": "a calculated one from the Alexandria database"}, "ground_state": {"method": "r²SCAN+rVV10", "program": "our DFT code", "energy_above_hull_meV_per_atom": 30, "magnetic_order": "antiferromagnetic"}, "run_times": {"this_property": ["Our DFT code, r²SCAN+rVV10 single point with Bader charges (24 atoms, 90 k-points, spin-polarised): 22 min on 16 vCPUs (Intel Xeon)."]}}